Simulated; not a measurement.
{"material": "amorphous Sm₀.₆Hf₀.₄O₁.₇ on 4H-SiC", "family": "amorphous insulators on GaN and silicon carbide", "design": {"channel": "4H-SiC", "host": "Sm", "guest": "Hf", "share": 0.4, "nitrogen": 0}, "what": "one periodic stack of partly crystallised Sm₀.₆Hf₀.₄O₁.₇ and 4H-SiC(0001), with two interfaces", "formula": "Hf13Sm20C120H24O68Si120", "method": "Quenched from the melt with the learned potential PET-MAD, and partly relaxed in r²SCAN (our DFT code) with the channel's inner planes held. The barriers use this stack's line-up, HSE06 edges for the channel, and dielectric-dependent PBE0 edges for the vibrating glass. The channel is two mirrored halves, whose backs are capped with hydrogen and face each other across a gap.", "check_against_measurements": {"summary": "Barriers for holes were compared with 18 photoemission values from three groups, mostly of simple oxides on GaN. A change of insulator within one group's values was 0.63 eV off, against 1.03 eV for predicting no change, but among the metal oxides alone it was hardly better than predicting no change. Barriers for electrons failed the same check (1.6 eV off, no better than no change), and oxynitrides, the interface's own dipole and the other properties are unchecked.", "properties": {"barrier for holes": {"bar": "missed, with an error in a change of 0.63 eV, where 0.5 was allowed and predicting no change gives 1.03", "least_change_taken_as_resolved": "0.65 eV"}}, "failed": {"barrier for electrons": "an error in a change of 1.63 eV, against a bar of 0.50 and 1.60 for predicting no change"}}, "known_limit": "Against 12 measured cases on GaN and SiC, ten of this method's conduction edges were within about 0.8 eV, as often high as low. MgO's was about 3 eV too low, and that of an oxide of Al and Ti 1.5 eV too high. So a change in the barrier for electrons between insulators was no better than predicting none. Where our DFT code holds a lanthanide's 4f shell in the core, it uses pslibrary's PAW files with an added f projector. That projector was set by agreement with VASP, so a repeat in VASP isn't wholly independent.", "caveats": ["The learned potential treated Sm as Y. DFT has Sm with its 4f shell in the core, so the edges leave out any 4f levels.", "By our own rule, a cell is partly crystallised if its cations' strongest Bragg peak is over half a perfect crystal's. Glassy ones have 0.15 to 0.4 of it, and some lie between.", "The hybrid's gaps of these glasses can miss those of real films by about 2 eV either way. Silica's is 9.9 eV against a measured 8.9 (Afanas'ev and Stesmans, 2000), and MgO's barriers on GaN are 2.3 eV for holes and 0.1 for electrons, against a measured 1.2 and 2.8 (Supardan and colleagues, 2019)."], "quench_ps": 13.8, "partly_crystallised": true, "strongest_bragg_peak_of_the_cations": 0.524, "barriers_ev": {"electrons": 0.629, "holes": 2.096}, "r2scan_gap_at_one_k_point_ev": 2.865, "largest_force_left_ev_angstrom": 0.071, "structure_from_learned_potential": {"lattice_angstrom": [[9.228, 5.328, 0.0], [-9.228, 5.328, 0.0], [0.0, 0.0, 44.604]], "sites_fractional": [["Si", 0.0021, 0.5013, 0.6158], ["Si", 0.1677, 0.8351, 0.6159], ["Si", 0.0034, 0.0059, 0.6131], ["Si", 0.1695, 0.3385, 0.614], ["Si", 0.3398, 0.6703, 0.617], ["Si", 0.334, 0.1708, 0.6152], ["Si", 0.504, 0.5043, 0.6125], ["Si", 0.673, 0.8367, 0.6147], ["Si", 0.496, 0.0032, 0.6166], ["Si", 0.6684, 0.3339, 0.614], ["Si", 0.8346, 0.6696, 0.6119], ["Si", 0.8307, 0.164, 0.6138], ["C", 0.1697, 0.6677, 0.6023], ["C", 0.3319, 0.0018, 0.6009], ["C", 0.1692, 0.1722, 0.6002], ["C", 0.3362, 0.5041, 0.6004], ["C", 0.5037, 0.838, 0.6021], ["C", 0.5024, 0.3356, 0.6002], ["C", 0.669, 0.6704, 0.599], ["C", 0.835, 0.002, 0.5995], ["C", 0.6648, 0.1661, 0.601], ["C", 0.8364, 0.5016, 0.6005], ["C", 0.0028, 0.8364, 0.6002], ["C", 0.9992, 0.3342, 0.6009], ["Si", 0.1675, 0.6669, 0.5589], ["Si", 0.3331, 0.0, 0.5585], ["Si", 0.1672, 0.1677, 0.5579], ["Si", 0.3335, 0.501, 0.558], ["Si", 0.5003, 0.8342, 0.5589], ["Si", 0.5001, 0.3331, 0.5579], ["Si", 0.6669, 0.6676, 0.5572], ["Si", 0.8333, 0.0001, 0.5576], ["Si", 0.6657, 0.166, 0.5582], ["Si", 0.8342, 0.5, 0.5579], ["Si", 0.0009, 0.8341, 0.5578], ["Si", 0.9998, 0.3337, 0.5582], ["C", 0.1667, 0.5, 0.5439], ["C", 0.3333, 0.8333, 0.5439], ["C", 0.1667, 1.0, 0.5439], ["C", 0.3333, 0.3333, 0.5439], ["C", 0.5, 0.6667, 0.5439], ["C", 0.5, 0.1667, 0.5439], ["C", 0.6667, 0.5, 0.5439], ["C", 0.8333, 0.8333, 0.5439], ["C", 0.6667, 1.0, 0.5439], ["C", 0.8333, 0.3333, 0.5439], ["C", 0.0, 0.6667, 0.5439], ["C", 0.0, 0.1667, 0.5439], ["Si", 0.1667, 0.5, 0.5015], ["Si", 0.3333, 0.8333, 0.5015], ["Si", 0.1667, 1.0, 0.5015], ["Si", 0.3333, 0.3333, 0.5015], ["Si", 0.5, 0.6667, 0.5015], ["Si", 0.5, 0.1667, 0.5015], ["Si", 0.6667, 0.5, 0.5015], ["Si", 0.8333, 0.8333, 0.5015], ["Si", 0.6667, 1.0, 0.5015], ["Si", 0.8333, 0.3333, 0.5015], ["Si", 0.0, 0.6667, 0.5015], ["Si", 0.0, 0.1667, 0.5015], ["C", 0.1667, 0.6667, 0.4873], ["C", 0.3333, 0.0, 0.4873], ["C", 0.1667, 0.1667, 0.4873], ["C", 0.3333, 0.5, 0.4873], ["C", 0.5, 0.8333, 0.4873], ["C", 0.5, 0.3333, 0.4873], ["C", 0.6667, 0.6667, 0.4873], ["C", 0.8333, 0.0, 0.4873], ["C", 0.6667, 0.1667, 0.4873], ["C", 0.8333, 0.5, 0.4873], ["C", 0.0, 0.8333, 0.4873], ["C", 0.0, 0.3333, 0.4873], ["Si", 0.1667, 0.6667, 0.445], ["Si", 0.3333, 0.0, 0.445], ["Si", 0.1667, 0.1667, 0.445], ["Si", 0.3333, 0.5, 0.445], ["Si", 0.5, 0.8333, 0.445], ["Si", 0.5, 0.3333, 0.445], ["Si", 0.6667, 0.6667, 0.445], ["Si", 0.8333, 0.0, 0.445], ["Si", 0.6667, 0.1667, 0.445], ["Si", 0.8333, 0.5, 0.445], ["Si", 0.0, 0.8333, 0.445], ["Si", 0.0, 0.3333, 0.445], ["C", 1.0, 0.5, 0.431], ["C", 0.1667, 0.8333, 0.431], ["C", 0.0, 0.0, 0.431], ["C", 0.1667, 0.3333, 0.431], ["C", 0.3333, 0.6667, 0.431], ["C", 0.3333, 0.1667, 0.431], ["C", 0.5, 0.5, 0.431], ["C", 0.6667, 0.8333, 0.431], ["C", 0.5, 1.0, 0.431], ["C", 0.6667, 0.3333, 0.431], ["C", 0.8333, 0.6667, 0.431], ["C", 0.8333, 0.1667, 0.431], ["Si", 1.0, 0.5, 0.3886], ["Si", 0.1667, 0.8333, 0.3886], ["Si", 0.0, 0.0, 0.3886], ["Si", 0.1667, 0.3333, 0.3886], ["Si", 0.3333, 0.6667, 0.3886], ["Si", 0.3333, 0.1667, 0.3886], ["Si", 0.5, 0.5, 0.3886], ["Si", 0.6667, 0.8333, 0.3886], ["Si", 0.5, 1.0, 0.3886], ["Si", 0.6667, 0.3333, 0.3886], ["Si", 0.8333, 0.6667, 0.3886], ["Si", 0.8333, 0.1667, 0.3886], ["C", 0.1667, 0.6667, 0.3745], ["C", 0.3333, 0.0, 0.3745], ["C", 0.1667, 0.1667, 0.3745], ["C", 0.3333, 0.5, 0.3745], ["C", 0.5, 0.8333, 0.3745], ["C", 0.5, 0.3333, 0.3745], ["C", 0.6667, 0.6667, 0.3745], ["C", 0.8333, 0.0, 0.3745], ["C", 0.6667, 0.1667, 0.3745], ["C", 0.8333, 0.5, 0.3745], ["C", 0.0, 0.8333, 0.3745], ["C", 0.0, 0.3333, 0.3745], ["H", 0.1667, 0.6667, 0.3505], ["H", 0.3333, 0.0, 0.3505], ["H", 0.1667, 0.1667, 0.3505], ["H", 0.3333, 0.5, 0.3505], ["H", 0.5, 0.8333, 0.3505], ["H", 0.5, 0.3333, 0.3505], ["H", 0.6667, 0.6667, 0.3505], ["H", 0.8333, 0.0, 0.3505], ["H", 0.6667, 0.1667, 0.3505], ["H", 0.8333, 0.5, 0.3505], ["H", 0.0, 0.8333, 0.3505], ["H", 0.0, 0.3333, 0.3505], ["Si", 0.9906, 0.5011, 0.9994], ["Si", 0.1627, 0.8293, 0.9991], ["Si", 0.9999, 0.0081, 0.9969], ["Si", 0.1661, 0.3373, 0.9991], ["Si", 0.3379, 0.6689, 0.0006], ["Si", 0.3317, 0.1664, 0.9992], ["Si", 0.4956, 0.4998, 0.0029], ["Si", 0.6663, 0.8386, 0.0001], ["Si", 0.4985, 0.9998, 0.0006], ["Si", 0.6637, 0.3357, 0.9994], ["Si", 0.8312, 0.6721, 0.0007], ["Si", 0.8293, 0.1669, 0.9988], ["C", 0.1652, 0.6643, 0.0133], ["C", 0.3304, 0.999, 0.0134], ["C", 0.1669, 0.1703, 0.013], ["C", 0.3295, 0.5001, 0.0152], ["C", 0.5004, 0.8358, 0.0149], ["C", 0.4972, 0.3321, 0.0142], ["C", 0.664, 0.6702, 0.0143], ["C", 0.833, 0.0029, 0.0135], ["C", 0.6653, 0.1691, 0.0134], ["C", 0.8283, 0.5028, 0.0146], ["C", 0.9999, 0.839, 0.0126], ["C", 0.9968, 0.3345, 0.0125], ["Si", 0.1662, 0.6661, 0.056], ["Si", 0.3325, 0.9997, 0.0561], ["Si", 0.1666, 0.1671, 0.0558], ["Si", 0.332, 0.4996, 0.057], ["Si", 0.5001, 0.8336, 0.0568], ["Si", 0.4994, 0.3325, 0.0566], ["Si", 0.6666, 0.6678, 0.0567], ["Si", 0.8336, 0.0006, 0.056], ["Si", 0.6667, 0.1673, 0.0561], ["Si", 0.8326, 0.5004, 0.0566], ["Si", 0.0003, 0.835, 0.0557], ["Si", 0.9995, 0.3334, 0.0558], ["C", 0.1667, 0.5, 0.0704], ["C", 0.3333, 0.8333, 0.0704], ["C", 0.1667, 1.0, 0.0704], ["C", 0.3333, 0.3333, 0.0704], ["C", 0.5, 0.6667, 0.0704], ["C", 0.5, 0.1667, 0.0704], ["C", 0.6667, 0.5, 0.0704], ["C", 0.8333, 0.8333, 0.0704], ["C", 0.6667, 1.0, 0.0704], ["C", 0.8333, 0.3333, 0.0704], ["C", 0.0, 0.6667, 0.0704], ["C", 0.0, 0.1667, 0.0704], ["Si", 0.1667, 0.5, 0.1129], ["Si", 0.3333, 0.8333, 0.1129], ["Si", 0.1667, 1.0, 0.1129], ["Si", 0.3333, 0.3333, 0.1129], ["Si", 0.5, 0.6667, 0.1129], ["Si", 0.5, 0.1667, 0.1129], ["Si", 0.6667, 0.5, 0.1129], ["Si", 0.8333, 0.8333, 0.1129], ["Si", 0.6667, 1.0, 0.1129], ["Si", 0.8333, 0.3333, 0.1129], ["Si", 0.0, 0.6667, 0.1129], ["Si", 0.0, 0.1667, 0.1129], ["C", 0.1667, 0.6667, 0.127], ["C", 0.3333, 0.0, 0.127], ["C", 0.1667, 0.1667, 0.127], ["C", 0.3333, 0.5, 0.127], ["C", 0.5, 0.8333, 0.127], ["C", 0.5, 0.3333, 0.127], ["C", 0.6667, 0.6667, 0.127], ["C", 0.8333, 0.0, 0.127], ["C", 0.6667, 0.1667, 0.127], ["C", 0.8333, 0.5, 0.127], ["C", 0.0, 0.8333, 0.127], ["C", 0.0, 0.3333, 0.127], ["Si", 0.1667, 0.6667, 0.1694], ["Si", 0.3333, 0.0, 0.1694], ["Si", 0.1667, 0.1667, 0.1694], ["Si", 0.3333, 0.5, 0.1694], ["Si", 0.5, 0.8333, 0.1694], ["Si", 0.5, 0.3333, 0.1694], ["Si", 0.6667, 0.6667, 0.1694], ["Si", 0.8333, 0.0, 0.1694], ["Si", 0.6667, 0.1667, 0.1694], ["Si", 0.8333, 0.5, 0.1694], ["Si", 0.0, 0.8333, 0.1694], ["Si", 0.0, 0.3333, 0.1694], ["C", 1.0, 0.5, 0.1833], ["C", 0.1667, 0.8333, 0.1833], ["C", 0.0, 0.0, 0.1833], ["C", 0.1667, 0.3333, 0.1833], ["C", 0.3333, 0.6667, 0.1833], ["C", 0.3333, 0.1667, 0.1833], ["C", 0.5, 0.5, 0.1833], ["C", 0.6667, 0.8333, 0.1833], ["C", 0.5, 1.0, 0.1833], ["C", 0.6667, 0.3333, 0.1833], ["C", 0.8333, 0.6667, 0.1833], ["C", 0.8333, 0.1667, 0.1833], ["Si", 1.0, 0.5, 0.2258], ["Si", 0.1667, 0.8333, 0.2258], ["Si", 0.0, 0.0, 0.2258], ["Si", 0.1667, 0.3333, 0.2258], ["Si", 0.3333, 0.6667, 0.2258], ["Si", 0.3333, 0.1667, 0.2258], ["Si", 0.5, 0.5, 0.2258], ["Si", 0.6667, 0.8333, 0.2258], ["Si", 0.5, 1.0, 0.2258], ["Si", 0.6667, 0.3333, 0.2258], ["Si", 0.8333, 0.6667, 0.2258], ["Si", 0.8333, 0.1667, 0.2258], ["C", 0.1667, 0.6667, 0.2399], ["C", 0.3333, 0.0, 0.2399], ["C", 0.1667, 0.1667, 0.2399], ["C", 0.3333, 0.5, 0.2399], ["C", 0.5, 0.8333, 0.2399], ["C", 0.5, 0.3333, 0.2399], ["C", 0.6667, 0.6667, 0.2399], ["C", 0.8333, 0.0, 0.2399], ["C", 0.6667, 0.1667, 0.2399], ["C", 0.8333, 0.5, 0.2399], ["C", 0.0, 0.8333, 0.2399], ["C", 0.0, 0.3333, 0.2399], ["H", 0.1667, 0.6667, 0.2639], ["H", 0.3333, 0.0, 0.2639], ["H", 0.1667, 0.1667, 0.2639], ["H", 0.3333, 0.5, 0.2639], ["H", 0.5, 0.8333, 0.2639], ["H", 0.5, 0.3333, 0.2639], ["H", 0.6667, 0.6667, 0.2639], ["H", 0.8333, 0.0, 0.2639], ["H", 0.6667, 0.1667, 0.2639], ["H", 0.8333, 0.5, 0.2639], ["H", 0.0, 0.8333, 0.2639], ["H", 0.0, 0.3333, 0.2639], ["O", 0.5019, 0.9945, 0.9639], ["O", 0.3351, 0.1649, 0.9618], ["O", 0.1146, 0.5968, 0.8552], ["O", 0.9385, 0.1991, 0.7614], ["Sm", 0.0383, 0.0385, 0.7371], ["O", 0.825, 0.0907, 0.9046], ["O", 0.6601, 0.844, 0.9627], ["Sm", 0.0704, 0.6701, 0.6911], ["O", 0.8979, 0.3636, 0.821], ["O", 0.6144, 0.5832, 0.753], ["Sm", 0.9688, 0.2034, 0.8099], ["O", 0.4829, 0.0048, 0.6534], ["O", 0.5835, 0.1222, 0.7895], ["O", 0.1695, 0.3545, 0.6508], ["Sm", 0.6642, 0.3388, 0.8095], ["O", 0.8683, 0.8082, 0.756], ["O", 0.6077, 0.5296, 0.9177], ["Hf", 0.0955, 0.3789, 0.7401], ["O", 0.5607, 0.8206, 0.9068], ["O", 0.3598, 0.1397, 0.835], ["O", 0.8164, 0.9233, 0.7107], ["Sm", 0.515, 0.8784, 0.8035], ["O", 0.1626, 0.2043, 0.9042], ["O", 0.0962, 0.0398, 0.7845], ["O", 0.8216, 0.1576, 0.9616], ["O", 0.04, 0.6515, 0.7455], ["O", 0.6757, 0.342, 0.651], ["O", 0.0487, 0.8038, 0.8315], ["O", 0.903, 0.5654, 0.8996], ["O", 0.2932, 0.3914, 0.7481], ["Hf", 0.9836, 0.305, 0.6755], ["O", 0.8332, 0.5776, 0.7961], ["O", 0.8265, 0.6197, 0.7027], ["O", 0.3301, 0.1347, 0.7379], ["O", 0.1616, 0.8313, 0.6528], ["Hf", 0.823, 0.5994, 0.7504], ["O", 0.4881, 0.3904, 0.7003], ["O", 0.3574, 0.6719, 0.6537], ["O", 0.8254, 0.6683, 0.6491], ["Sm", 0.541, 0.872, 0.6825], ["Sm", 0.0871, 0.7653, 0.8772], ["Sm", 0.7226, 0.1775, 0.7463], ["Sm", 0.3523, 0.4962, 0.6856], ["O", 0.4467, 0.7201, 0.7649], ["Sm", 0.0546, 0.6145, 0.808], ["O", 0.6783, 0.369, 0.749], ["O", 0.3607, 0.6688, 0.964], ["O", 0.7214, 0.9066, 0.787], ["Hf", 0.2709, 0.7228, 0.7475], ["O", 0.6943, 0.8412, 0.6515], ["O", 0.284, 0.8394, 0.7842], ["O", 0.9517, 0.032, 0.8388], ["Hf", 0.7738, 0.5178, 0.9364], ["O", 0.002, 0.037, 0.9609], ["O", 0.6067, 0.9683, 0.7284], ["O", 0.169, 0.3457, 0.9614], ["O", 0.4384, 0.6656, 0.8284], ["Sm", 0.3525, 0.3383, 0.9314], ["O", 0.9686, 0.5048, 0.963], ["Sm", 0.904, 0.8567, 0.8059], ["O", 0.664, 0.3453, 0.9625], ["O", 0.537, 0.0838, 0.9088], ["Hf", 0.9985, 0.1875, 0.9303], ["O", 0.3014, 0.8359, 0.7094], ["O", 0.4585, 0.3369, 0.7907], ["O", 0.4831, 0.4981, 0.9667], ["Hf", 0.6548, 0.7941, 0.7445], ["Hf", 0.4692, 0.3553, 0.7452], ["O", 0.0674, 0.9087, 0.7012], ["Sm", 0.1625, 0.5695, 0.9355], ["O", 0.2604, 0.0131, 0.8874], ["Hf", 0.6602, 0.4858, 0.6746], ["Sm", 0.3213, 0.9748, 0.934], ["Sm", 0.9035, 0.3879, 0.8725], ["Hf", 0.881, 0.8505, 0.6772], ["O", 0.0006, 0.4918, 0.6537], ["O", 0.5181, 0.5154, 0.6494], ["O", 0.8235, 0.6757, 0.9639], ["Sm", 0.3512, 0.4874, 0.7971], ["O", 0.3327, 0.1753, 0.6512], ["O", 0.1632, 0.8151, 0.9629], ["O", 0.4559, 0.9188, 0.8496], ["O", 0.8288, 0.1587, 0.651], ["O", 0.1621, 0.5195, 0.7769], ["Hf", 0.4683, 0.0929, 0.8663], ["Sm", 0.3023, 0.028, 0.6861], ["O", 0.9993, 0.0072, 0.6495], ["O", 0.9032, 0.3378, 0.7135], ["Sm", 0.3142, 0.066, 0.788], ["O", 0.6583, 0.2795, 0.8578], ["O", 0.3518, 0.5404, 0.9113], ["Sm", 0.1701, 0.1404, 0.8568], ["O", 0.0245, 0.3728, 0.9098], ["O", 0.0912, 0.2441, 0.7058], ["Hf", 0.5337, 0.6637, 0.9353], ["O", 0.2508, 0.7613, 0.9064], ["Sm", 0.3728, 0.6996, 0.8724], ["O", 0.1889, 0.5491, 0.7106], ["O", 0.5262, 0.6893, 0.7066], ["O", 0.186, 0.3184, 0.8268], ["Hf", 0.653, 0.0093, 0.9306]]}, "structure_after_r2scan": {"lattice_angstrom": [[9.228, 5.328, 0.0], [-9.228, 5.328, 0.0], [0.0, 0.0, 44.604]], "sites_fractional": [["Si", 0.0008, 0.4978, 0.615], ["Si", 0.1677, 0.8329, 0.6153], ["Si", 0.0016, 0.0036, 0.6128], ["Si", 0.1673, 0.3342, 0.6127], ["Si", 0.3362, 0.6639, 0.6165], ["Si", 0.3322, 0.1692, 0.6143], ["Si", 0.5023, 0.4998, 0.6123], ["Si", 0.6711, 0.8345, 0.6137], ["Si", 0.4961, 0.0014, 0.6163], ["Si", 0.6675, 0.3325, 0.6136], ["Si", 0.8339, 0.6679, 0.6128], ["Si", 0.8288, 0.1612, 0.6132], ["C", 0.1684, 0.665, 0.6018], ["C", 0.332, 0.0004, 0.6008], ["C", 0.167, 0.1685, 0.5994], ["C", 0.3351, 0.5002, 0.6], ["C", 0.5011, 0.8345, 0.6021], ["C", 0.5016, 0.3329, 0.5996], ["C", 0.668, 0.6674, 0.5992], ["C", 0.8338, 0.9999, 0.599], ["C", 0.6641, 0.1647, 0.6007], ["C", 0.8357, 0.5008, 0.6006], ["C", 0.0014, 0.8343, 0.6004], ["C", 0.9974, 0.3312, 0.6001], ["Si", 0.1672, 0.6663, 0.5587], ["Si", 0.3331, 0.9999, 0.5584], ["Si", 0.1667, 0.1669, 0.5576], ["Si", 0.3337, 0.5003, 0.5578], ["Si", 0.4998, 0.8336, 0.5588], ["Si", 0.5001, 0.3328, 0.5577], ["Si", 0.6669, 0.6669, 0.5574], ["Si", 0.8332, 1.0, 0.5574], ["Si", 0.6655, 0.1658, 0.5581], ["Si", 0.8341, 0.5002, 0.558], ["Si", 0.0005, 0.8335, 0.558], ["Si", 0.9993, 0.3329, 0.5578], ["C", 0.1667, 0.5, 0.5439], ["C", 0.3333, 0.8333, 0.5439], ["C", 0.1667, 1.0, 0.5439], ["C", 0.3333, 0.3333, 0.5439], ["C", 0.5, 0.6667, 0.5439], ["C", 0.5, 0.1667, 0.5439], ["C", 0.6667, 0.5, 0.5439], ["C", 0.8333, 0.8333, 0.5439], ["C", 0.6667, 1.0, 0.5439], ["C", 0.8333, 0.3333, 0.5439], ["C", 0.0, 0.6667, 0.5439], ["C", 0.0, 0.1667, 0.5439], ["Si", 0.1667, 0.5, 0.5015], ["Si", 0.3333, 0.8333, 0.5015], ["Si", 0.1667, 1.0, 0.5015], ["Si", 0.3333, 0.3333, 0.5015], ["Si", 0.5, 0.6667, 0.5015], ["Si", 0.5, 0.1667, 0.5015], ["Si", 0.6667, 0.5, 0.5015], ["Si", 0.8333, 0.8333, 0.5015], ["Si", 0.6667, 1.0, 0.5015], ["Si", 0.8333, 0.3333, 0.5015], ["Si", 0.0, 0.6667, 0.5015], ["Si", 0.0, 0.1667, 0.5015], ["C", 0.1667, 0.6667, 0.4873], ["C", 0.3333, 0.0, 0.4873], ["C", 0.1667, 0.1667, 0.4873], ["C", 0.3333, 0.5, 0.4873], ["C", 0.5, 0.8333, 0.4873], ["C", 0.5, 0.3333, 0.4873], ["C", 0.6667, 0.6667, 0.4873], ["C", 0.8333, 0.0, 0.4873], ["C", 0.6667, 0.1667, 0.4873], ["C", 0.8333, 0.5, 0.4873], ["C", 0.0, 0.8333, 0.4873], ["C", 0.0, 0.3333, 0.4873], ["Si", 0.1667, 0.6667, 0.445], ["Si", 0.3333, 0.0, 0.445], ["Si", 0.1667, 0.1667, 0.445], ["Si", 0.3333, 0.5, 0.445], ["Si", 0.5, 0.8333, 0.445], ["Si", 0.5, 0.3333, 0.445], ["Si", 0.6667, 0.6667, 0.445], ["Si", 0.8333, 0.0, 0.445], ["Si", 0.6667, 0.1667, 0.445], ["Si", 0.8333, 0.5, 0.445], ["Si", 0.0, 0.8333, 0.445], ["Si", 0.0, 0.3333, 0.445], ["C", 1.0, 0.5, 0.431], ["C", 0.1667, 0.8333, 0.431], ["C", 0.0, 0.0, 0.431], ["C", 0.1667, 0.3333, 0.431], ["C", 0.3333, 0.6667, 0.431], ["C", 0.3333, 0.1667, 0.431], ["C", 0.5, 0.5, 0.431], ["C", 0.6667, 0.8333, 0.431], ["C", 0.5, 1.0, 0.431], ["C", 0.6667, 0.3333, 0.431], ["C", 0.8333, 0.6667, 0.431], ["C", 0.8333, 0.1667, 0.431], ["Si", 1.0, 0.5, 0.3886], ["Si", 0.1667, 0.8333, 0.3886], ["Si", 0.0, 0.0, 0.3886], ["Si", 0.1667, 0.3333, 0.3886], ["Si", 0.3333, 0.6667, 0.3886], ["Si", 0.3333, 0.1667, 0.3886], ["Si", 0.5, 0.5, 0.3886], ["Si", 0.6667, 0.8333, 0.3886], ["Si", 0.5, 1.0, 0.3886], ["Si", 0.6667, 0.3333, 0.3886], ["Si", 0.8333, 0.6667, 0.3886], ["Si", 0.8333, 0.1667, 0.3886], ["C", 0.1667, 0.6667, 0.3745], ["C", 0.3333, 0.0, 0.3745], ["C", 0.1667, 0.1667, 0.3745], ["C", 0.3333, 0.5, 0.3745], ["C", 0.5, 0.8333, 0.3745], ["C", 0.5, 0.3333, 0.3745], ["C", 0.6667, 0.6667, 0.3745], ["C", 0.8333, 0.0, 0.3745], ["C", 0.6667, 0.1667, 0.3745], ["C", 0.8333, 0.5, 0.3745], ["C", 0.0, 0.8333, 0.3745], ["C", 0.0, 0.3333, 0.3745], ["H", 0.1667, 0.6667, 0.3505], ["H", 0.3333, 0.0, 0.3505], ["H", 0.1667, 0.1667, 0.3505], ["H", 0.3333, 0.5, 0.3505], ["H", 0.5, 0.8333, 0.3505], ["H", 0.5, 0.3333, 0.3505], ["H", 0.6667, 0.6667, 0.3505], ["H", 0.8333, 0.0, 0.3505], ["H", 0.6667, 0.1667, 0.3505], ["H", 0.8333, 0.5, 0.3505], ["H", 0.0, 0.8333, 0.3505], ["H", 0.0, 0.3333, 0.3505], ["Si", 0.9891, 0.4972, 0.0002], ["Si", 0.1621, 0.8247, 0.9994], ["Si", 0.0009, 0.0054, 0.9976], ["Si", 0.1676, 0.335, 0.9998], ["Si", 0.3429, 0.6685, 0.0013], ["Si", 0.3316, 0.1651, 0.0002], ["Si", 0.4968, 0.4975, 0.0031], ["Si", 0.6686, 0.8381, 0.001], ["Si", 0.5012, 0.9987, 0.0011], ["Si", 0.6628, 0.3331, 0.9998], ["Si", 0.8316, 0.6707, 0.0008], ["Si", 0.8315, 0.1652, 0.9994], ["C", 0.1662, 0.661, 0.0133], ["C", 0.3309, 0.9964, 0.0132], ["C", 0.1668, 0.1681, 0.0137], ["C", 0.3314, 0.4985, 0.0156], ["C", 0.5027, 0.8357, 0.0156], ["C", 0.4977, 0.3305, 0.0148], ["C", 0.6649, 0.6686, 0.0145], ["C", 0.8349, 0.0019, 0.0141], ["C", 0.6669, 0.1683, 0.0136], ["C", 0.8279, 0.5012, 0.0148], ["C", 0.0005, 0.8364, 0.0129], ["C", 0.9978, 0.333, 0.013], ["Si", 0.1666, 0.6651, 0.0561], ["Si", 0.3325, 0.9991, 0.0561], ["Si", 0.1665, 0.1668, 0.0561], ["Si", 0.3322, 0.4992, 0.0571], ["Si", 0.5006, 0.8337, 0.0571], ["Si", 0.4996, 0.3323, 0.0568], ["Si", 0.6666, 0.6674, 0.0568], ["Si", 0.8339, 0.0004, 0.0562], ["Si", 0.667, 0.1672, 0.0562], ["Si", 0.8321, 0.5, 0.0567], ["Si", 0.0003, 0.8346, 0.0558], ["Si", 0.9996, 0.3331, 0.056], ["C", 0.1667, 0.5, 0.0704], ["C", 0.3333, 0.8333, 0.0704], ["C", 0.1667, 1.0, 0.0704], ["C", 0.3333, 0.3333, 0.0704], ["C", 0.5, 0.6667, 0.0704], ["C", 0.5, 0.1667, 0.0704], ["C", 0.6667, 0.5, 0.0704], ["C", 0.8333, 0.8333, 0.0704], ["C", 0.6667, 1.0, 0.0704], ["C", 0.8333, 0.3333, 0.0704], ["C", 0.0, 0.6667, 0.0704], ["C", 0.0, 0.1667, 0.0704], ["Si", 0.1667, 0.5, 0.1129], ["Si", 0.3333, 0.8333, 0.1129], ["Si", 0.1667, 1.0, 0.1129], ["Si", 0.3333, 0.3333, 0.1129], ["Si", 0.5, 0.6667, 0.1129], ["Si", 0.5, 0.1667, 0.1129], ["Si", 0.6667, 0.5, 0.1129], ["Si", 0.8333, 0.8333, 0.1129], ["Si", 0.6667, 1.0, 0.1129], ["Si", 0.8333, 0.3333, 0.1129], ["Si", 0.0, 0.6667, 0.1129], ["Si", 0.0, 0.1667, 0.1129], ["C", 0.1667, 0.6667, 0.127], ["C", 0.3333, 0.0, 0.127], ["C", 0.1667, 0.1667, 0.127], ["C", 0.3333, 0.5, 0.127], ["C", 0.5, 0.8333, 0.127], ["C", 0.5, 0.3333, 0.127], ["C", 0.6667, 0.6667, 0.127], ["C", 0.8333, 0.0, 0.127], ["C", 0.6667, 0.1667, 0.127], ["C", 0.8333, 0.5, 0.127], ["C", 0.0, 0.8333, 0.127], ["C", 0.0, 0.3333, 0.127], ["Si", 0.1667, 0.6667, 0.1694], ["Si", 0.3333, 0.0, 0.1694], ["Si", 0.1667, 0.1667, 0.1694], ["Si", 0.3333, 0.5, 0.1694], ["Si", 0.5, 0.8333, 0.1694], ["Si", 0.5, 0.3333, 0.1694], ["Si", 0.6667, 0.6667, 0.1694], ["Si", 0.8333, 0.0, 0.1694], ["Si", 0.6667, 0.1667, 0.1694], ["Si", 0.8333, 0.5, 0.1694], ["Si", 0.0, 0.8333, 0.1694], ["Si", 0.0, 0.3333, 0.1694], ["C", 1.0, 0.5, 0.1833], ["C", 0.1667, 0.8333, 0.1833], ["C", 0.0, 0.0, 0.1833], ["C", 0.1667, 0.3333, 0.1833], ["C", 0.3333, 0.6667, 0.1833], ["C", 0.3333, 0.1667, 0.1833], ["C", 0.5, 0.5, 0.1833], ["C", 0.6667, 0.8333, 0.1833], ["C", 0.5, 1.0, 0.1833], ["C", 0.6667, 0.3333, 0.1833], ["C", 0.8333, 0.6667, 0.1833], ["C", 0.8333, 0.1667, 0.1833], ["Si", 1.0, 0.5, 0.2258], ["Si", 0.1667, 0.8333, 0.2258], ["Si", 0.0, 0.0, 0.2258], ["Si", 0.1667, 0.3333, 0.2258], ["Si", 0.3333, 0.6667, 0.2258], ["Si", 0.3333, 0.1667, 0.2258], ["Si", 0.5, 0.5, 0.2258], ["Si", 0.6667, 0.8333, 0.2258], ["Si", 0.5, 1.0, 0.2258], ["Si", 0.6667, 0.3333, 0.2258], ["Si", 0.8333, 0.6667, 0.2258], ["Si", 0.8333, 0.1667, 0.2258], ["C", 0.1667, 0.6667, 0.2399], ["C", 0.3333, 0.0, 0.2399], ["C", 0.1667, 0.1667, 0.2399], ["C", 0.3333, 0.5, 0.2399], ["C", 0.5, 0.8333, 0.2399], ["C", 0.5, 0.3333, 0.2399], ["C", 0.6667, 0.6667, 0.2399], ["C", 0.8333, 0.0, 0.2399], ["C", 0.6667, 0.1667, 0.2399], ["C", 0.8333, 0.5, 0.2399], ["C", 0.0, 0.8333, 0.2399], ["C", 0.0, 0.3333, 0.2399], ["H", 0.1667, 0.6667, 0.2639], ["H", 0.3333, 0.0, 0.2639], ["H", 0.1667, 0.1667, 0.2639], ["H", 0.3333, 0.5, 0.2639], ["H", 0.5, 0.8333, 0.2639], ["H", 0.5, 0.3333, 0.2639], ["H", 0.6667, 0.6667, 0.2639], ["H", 0.8333, 0.0, 0.2639], ["H", 0.6667, 0.1667, 0.2639], ["H", 0.8333, 0.5, 0.2639], ["H", 0.0, 0.8333, 0.2639], ["H", 0.0, 0.3333, 0.2639], ["O", 0.5093, 0.9932, 0.9645], ["O", 0.3344, 0.1637, 0.9633], ["O", 0.127, 0.5849, 0.8552], ["O", 0.9462, 0.1813, 0.7592], ["Sm", 0.0399, 0.0276, 0.7375], ["O", 0.8334, 0.111, 0.9046], ["O", 0.6692, 0.8463, 0.9637], ["Sm", 0.0656, 0.6622, 0.6905], ["O", 0.9014, 0.3463, 0.821], ["O", 0.6114, 0.5497, 0.7539], ["Sm", 0.9524, 0.1658, 0.8094], ["O", 0.4855, 0.0018, 0.6532], ["O", 0.6033, 0.1004, 0.7904], ["O", 0.1632, 0.3437, 0.6493], ["Sm", 0.6616, 0.3153, 0.8104], ["O", 0.8641, 0.7786, 0.7539], ["O", 0.6251, 0.5332, 0.9177], ["Hf", 0.0978, 0.3664, 0.7389], ["O", 0.5767, 0.821, 0.9078], ["O", 0.3781, 0.1352, 0.836], ["O", 0.812, 0.9266, 0.7116], ["Sm", 0.5226, 0.856, 0.8029], ["O", 0.1638, 0.187, 0.9053], ["O", 0.0823, 0.0232, 0.7867], ["O", 0.8283, 0.1567, 0.9622], ["O", 0.0443, 0.6322, 0.747], ["O", 0.6761, 0.3423, 0.6505], ["O", 0.0864, 0.8151, 0.828], ["O", 0.9096, 0.5474, 0.9009], ["O", 0.2939, 0.3639, 0.7447], ["Hf", 0.9809, 0.297, 0.6738], ["O", 0.8366, 0.5652, 0.7975], ["O", 0.8216, 0.581, 0.7045], ["O", 0.3169, 0.1035, 0.7392], ["O", 0.1664, 0.8296, 0.6518], ["Hf", 0.8236, 0.5695, 0.7507], ["O", 0.4869, 0.3455, 0.6997], ["O", 0.3463, 0.6546, 0.6531], ["O", 0.8267, 0.6686, 0.6506], ["Sm", 0.5176, 0.84, 0.6816], ["Sm", 0.0918, 0.7522, 0.8766], ["Sm", 0.7179, 0.137, 0.7455], ["Sm", 0.3403, 0.4494, 0.686], ["O", 0.4497, 0.6806, 0.7642], ["Sm", 0.0649, 0.5949, 0.8064], ["O", 0.6778, 0.3384, 0.7513], ["O", 0.3753, 0.6723, 0.9652], ["O", 0.7359, 0.8994, 0.7835], ["Hf", 0.2892, 0.7111, 0.7455], ["O", 0.6922, 0.8398, 0.6503], ["O", 0.2962, 0.8146, 0.7835], ["O", 0.9367, 0.9958, 0.8415], ["Hf", 0.7862, 0.513, 0.938], ["O", 0.004, 0.0299, 0.9615], ["O", 0.5629, 0.9084, 0.7318], ["O", 0.1707, 0.3419, 0.9624], ["O", 0.4602, 0.644, 0.8289], ["Sm", 0.3754, 0.3358, 0.9291], ["O", 0.9601, 0.4952, 0.9638], ["Sm", 0.8918, 0.8208, 0.8063], ["O", 0.6594, 0.3403, 0.9627], ["O", 0.543, 0.08, 0.91], ["Hf", 0.0098, 0.1872, 0.9318], ["O", 0.2993, 0.8238, 0.7083], ["O", 0.4469, 0.3013, 0.7899], ["O", 0.4893, 0.4947, 0.9668], ["Hf", 0.6537, 0.7598, 0.7429], ["Hf", 0.4674, 0.3223, 0.7453], ["O", 0.0529, 0.8894, 0.699], ["Sm", 0.1696, 0.571, 0.9382], ["O", 0.2686, 0.0036, 0.8873], ["Hf", 0.6573, 0.4793, 0.6754], ["Sm", 0.3218, 0.9733, 0.9357], ["Sm", 0.9065, 0.3571, 0.8743], ["Hf", 0.8693, 0.8535, 0.6761], ["O", 0.999, 0.4827, 0.6527], ["O", 0.515, 0.5037, 0.649], ["O", 0.8243, 0.674, 0.9639], ["Sm", 0.3555, 0.4617, 0.7964], ["O", 0.3268, 0.1785, 0.6502], ["O", 0.1578, 0.8003, 0.9633], ["O", 0.4596, 0.9012, 0.8496], ["O", 0.8235, 0.1527, 0.6503], ["O", 0.1706, 0.4992, 0.7754], ["Hf", 0.4731, 0.0735, 0.8672], ["Sm", 0.3036, 0.027, 0.6854], ["O", 0.9959, 0.0075, 0.6494], ["O", 0.91, 0.3278, 0.7132], ["Sm", 0.2944, 0.0284, 0.7912], ["O", 0.6626, 0.2574, 0.8595], ["O", 0.3676, 0.5376, 0.9133], ["Sm", 0.1655, 0.117, 0.8574], ["O", 0.0533, 0.3739, 0.9109], ["O", 0.0979, 0.2387, 0.703], ["Hf", 0.5509, 0.6653, 0.9368], ["O", 0.261, 0.758, 0.9063], ["Sm", 0.3784, 0.6783, 0.8728], ["O", 0.2056, 0.5431, 0.7112], ["O", 0.5605, 0.6602, 0.7023], ["O", 0.1762, 0.2945, 0.8274], ["Hf", 0.661, 0.009, 0.9315]]}, "definitions": "The barrier for holes is the channel's valence edge less the insulator's, and that for electrons is the insulator's conduction edge less the channel's. By our own rule, the glass's valence edge passes over one filled level for every 20 anions, which in oxides usually puts it 0.2 to 0.7 eV under the highest, and with nitrogen can put it further. Its conduction edge passes over up to as many empty levels that are spread over fewer than ten atoms.", "run_times": ["r²SCAN and HSE06 on the channel's crystal in our DFT code (8 atoms): 8 s on 16 vCPUs (Intel Xeon).", "melt, quench and vibrations of the glass with PET-MAD, 6 runs (100 atoms): 1,851 to 1,987 s each on 4 vCPUs (AMD EPYC).", "r²SCAN relaxation of the glass in our DFT code, 6 runs (100 atoms): 214 to 897 s each on 16 vCPUs (Intel Xeon).", "levels of the glass in our DFT code, once with HSE06 and twice with dielectric-dependent PBE0, 6 runs (100 atoms): 527 to 789 s each on 16 vCPUs (Intel Xeon).", "melt and quench of the insulator on the channel with PET-MAD, 10 runs (269 atoms): 707 to 1,552 s each on 16 vCPUs (AMD EPYC, Intel Xeon).", "r²SCAN relaxation of the stack in our DFT code, 10 runs (365 atoms): 234 to 683 s each on 16 vCPUs (AMD EPYC, Intel Xeon)."]}